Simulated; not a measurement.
{"formula": "VRuB2", "space_group": "Pmc2_1", "property": "magnetic ground state among collinear orders", "method": {"name": "r²SCAN", "program": "dft", "known_error": "On metals of V to Ni other than oxides and halides in our tests, it told rightly whether a magnet has a net moment or is an antiferromagnet in 82 of 96, made strong magnets' net moments 14% too large on average, and gave moments to 13 of 22 that have no magnetic order. Its competing phases and elements may have used any of our builds. Put on one zero, their energies agreed within 0.13 meV per atom in nine of ten, but about one magnetic run in fifty ended in another state."}, "notes": ["The moments are spins alone, and a site's is that within a sphere whose radius is about 0.4 of its atom's shortest bond.", "Plain r²SCAN's moments in the antiferromagnetic metals that we tested were about right where the measured ones are large, but 1 to 2 μB too high where those are about 2 μB or less. Plain r²SCAN also gives moments, small or large, to many metals that have no magnetic order."], "caution": "Some of these results are doubtful; see the notes after them.", "structure": {"cell": {"a": 2.912, "b": 4.325, "c": 5.932}, "sites": [["V", "2a", 0, 0.1299, 0], ["Ru", "2b", 0.5, 0.3601, 0.3598], ["B", "2a", 0, 0.3547, 0.6518], ["B", "2b", 0.5, 0.143, 0.7141]], "relaxed_in": "r²SCAN", "starting_structure": "a calculated one from the Materials Project"}, "values": {"magnetic_order": "antiferromagnetic", "kind_of_order_is_decided_in_this_method": false, "net_moment_μB_per_formula_unit": 0.0, "site_moments_μB": {"V": [0.47, -0.47]}, "list_of_orders": [{"order": "parallel spins (0.3 μB on V)", "energy_meV_per_magnetic_atom": 0}, {"order": "the ground state's order (spins opposed in all of the V–V pairs at 2.92 Å, all at 3.17 Å, none at 4.31 Å and all at 4.35 Å)", "energy_meV_per_magnetic_atom": 2.2}, {"order": "no moments", "energy_meV_per_magnetic_atom": 3.6}, {"order": "spins opposed in all of the V–V pairs at 2.92 Å, none at 3.17 Å, all at 4.31 Å and all at 4.35 Å (0.3 μB on V)", "energy_meV_per_magnetic_atom": 7.0}]}, "ground_state": {"method": "r²SCAN", "program": "dft", "energy_above_hull_meV_per_atom": 112}, "notes_on_the_results": {"notes": ["By their coarse meshes of k-points, the list's energies can be several meV off.", "The magnetic order is undecided, since the lowest states are too close to rank with confidence. One of them has a net moment of 0.5 μB per formula unit, and the values are for another. Spins are opposed in all of the V–V pairs at 2.91 Å and in all at 3.17 Å. The spins form alternating (102) layers, 2.1 Å apart. DFT often gives a metal weak moments that the real one lacks, so this one's may not be real.", "This is the lowest state found from 14 collinear starts. The list's distances and energies, per V, are from rougher runs with fewer k-points, on the structure relaxed from parallel spins. With the two compared states relaxed and with the full k-points, this state lies 0.4 meV per V below parallel spins. The list leaves out further states, from +7.6 up."]}}